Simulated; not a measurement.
{"property": "core-level binding energies and their shifts (XPS)", "surface": "hydroxylated wurtzite ZnO(0001), with 5.6 bridging OH per nm²", "species": "What this step leaves on the surface.", "step": "First ligand exchange, on hydroxylated wurtzite ZnO(0001), with 5.6 bridging OH per nm²: Ga(NMe₂)₃ monomer binds at O–H and loses NMe₂ as HNMe₂", "equation": "O–H* + Ga(NMe₂)₃ → O–Ga(NMe₂)₂* + HNMe₂", "notation": "A star marks what is bound to the surface. NMe₂ is dimethylamido. Ga(NMe₂)₃ arrives as a monomer. Such compounds can form dimers or chains, and the energies leave out what it takes to part those.", "molecules": ["Ga(NMe₂)₃, tris(dimethylamido)gallium", "HNMe₂, dimethylamine"], "structure_from": "r²SCAN+rVV10 in our DFT code relaxed it, after a search with a learned potential. In that functional the step's energy is -2.31 eV, where a negative one is downhill. That doesn't show that the step occurs, and the product may have lower forms.", "series": ["Core levels after a step on several surfaces: Ga(NMe₂)₃ monomer binds at X–H and loses NMe₂ as HNMe₂, changing the surface", "Core levels after a step on hydroxylated wurtzite ZnO(0001), with 5.6 bridging OH per nm²: M(NMe₂)₃ binds at O–H and loses NMe₂ as HNMe₂, changing the central atom M", "Core levels after a step on hydroxylated wurtzite ZnO(0001), with 5.6 bridging OH per nm²: GaL₃ binds at O–H and loses L as HL, changing the ligand L"], "slab": "The slab was cut from the bulk crystal, with 4 bilayers, of which the lowest 2 are held. It has one OH for every two top Zn, at places that were sought with the learned potential PET-MAD and ranked in r²SCAN+rVV10. Its back has H on half of the O, which fills its bands. Here its cell has 54 O, 48 Zn, 23 H, Ga, 4 C and 2 N in all, on 1.08 nm², which makes 0.92 of the added species per nm². The slab is undoped, so the field of the crystal's spontaneous polarisation isn't screened by carriers.", "definition": "A binding energy is the energy that takes one electron out of that atom's core shell, with the other electrons relaxed and the nuclei held, as in the main line of an X-ray photoelectron spectrum (XPS). It counts from the clean face's vacuum level, with the substrate's own lines held where they are on the clean face, as spectra are aligned in practice. A measured spectrum counts from the sample's Fermi level, and so lies several eV lower, so it's the distances between the lines here, the substrate's included, that compare with one. A shift is this line less the other, so that a positive one is a higher binding energy. Its initial-state part is the change in the depth of the shell's Kohn–Sham level without a hole, and its final-state part is the rest, which is negative where the hole is better screened. Satellites, multiplets and vibrations are left out.", "method": "Plane-wave PAW DFT in VASP 6.6.1, in r²SCAN, HSE06 and PBEsol, all on that one structure, with a cutoff of 450 eV, real-space projectors, Gaussian smearing of 0.05 eV, the Γ point, and the Coulomb kernel cut off across the vacuum. The PAW files are O, Zn, H, Ga_d, C and N_GW. Each energy is the difference of two self-consistent total energies, with and without the hole (ΔSCF). The hole is spherical and has no spin, and the rest of the core is frozen. The runs have no spin. The electron leaves the slab. Our own classical correction turns the thin slab, with a hole in every cell, into a thick solid with one hole. It treats the hole as a charge in a layered dielectric (after Komsa and Pasquarello, Phys. Rev. Lett. 110, 095505, 2013), whose permittivity is the slab's own answer to a field in r²SCAN. With a hole the bands' fillings are held, with few or no empty bands, so VASP's warnings of too few bands and of their order are expected. The energy is minimised until a step gains under 3 meV, or for at most 16 steps (twice, if those still gain over 30), in PBEsol from the ground state's orbitals, and then in each other functional from the last one's. That aims at the state which grows out of the ground state, though where the hole pulls an empty level down, electrons can drift into it. Charges are Bader's, from critic2, and count the hole's own. They're only a rough guide to a shift, since a hole makes its atom's basin swell, and the border between two atoms of one element moves easily. So a species' gain of Bader electrons overstates what the hole draws from the slab, most of all where its atom is bonded to the surface. A bond here is a distance within about 0.4 Å of the sum of two covalent radii.", "scale": "The calculation gives only differences, so each functional is made to match one measured line of each element, which no shift depends on: Ga 2p3/2 at 1116.4 eV from the Fermi level in gallium (as given by the X-Ray Data Booklet), with HSE06 made to match r²SCAN on GaMe3 gas instead; N 1s at 405.52 eV in NH3 gas (as given by Jana and Herbert, 2023); C 1s at 290.84 eV in CH4 gas (as given by Wang and Chong, 2025); O 1s at 539.9 eV in H2O gas (as given by Ozaki et al., 2016); Zn 2p3/2 at 1021.8 eV from the Fermi level in zinc (as given by the X-Ray Data Booklet), with HSE06 made to match r²SCAN on ZnMe2 gas instead. ", "known_errors": "Our lab check was on OH, water and small molecules on oxides, half of them on TiO₂. r²SCAN missed 14 measured shifts between two lines of one element in one sample by 0.30 eV on average, or 11% of their mean size (HSE06 by 0.31 eV and PBEsol by 0.29 eV), and by 1.1 at most, and had the right sign in 14 of the 14 of 0.2 eV or more. It missed 4 distances between lines of unlike elements by 0.34 eV on average, or 0.16% (HSE06 by 0.26 eV and PBEsol by 0.53 eV), and by 0.5 at most. That met our own marks. It had no case like this one, with such a species on this sort of substrate, so these values' errors may be larger. The scale of Ga and Zn is set in a metallic crystal, and carries over to other materials less well. On such scales r²SCAN's binding energies of gases were off from measurements by -0.1 to +0.1 eV for Sn, -1.2 to -0.3 eV for Ti, -1.1 to -0.3 eV for Cr, +0.3 to +0.4 eV for Fe and +0.2 to +0.9 eV for Co (at most 0.3%), and no other element was tested. A distance between such a line and another element's has that error too, and shifts between like compounds should be surer. On the molecules by which we chose the PAW files, r²SCAN's shifts differed on average from those of all-electron PySCF, whose whole core relaxes, by 0.04 eV for Ga (2%; 4 molecules; 0.29 eV in the final-state part alone), 0.04 eV for N (1%; 8 molecules; 0.02 eV in the final-state part alone), 0.05 eV for C (1%; 10 molecules; 0.03 eV in the final-state part alone), 0.03 eV for O (2%; 8 molecules; 0.05 eV in the final-state part alone) and 0.14 eV for Zn (6%; 3 molecules; 0.29 eV in the final-state part alone). In tests on a few insulators and semiconductors, a line moved by 0.03 eV on average and 0.16 at most with the holes twice as far apart, at the same coverage (21 holes, in PBEsol); by 0.03 eV on average and 0.10 at most with a thicker slab (9 holes, in PBEsol); by 0.01 eV on average and 0.08 at most with a finer k-mesh (15 holes, in PBEsol); by 0.03 eV on average and 0.13 at most with a cutoff of 600 eV and exact projectors (9 holes, in r²SCAN). Between our thin slabs of one compound, the distance of the substrate's own lines from each other varies by up to about 0.4 eV (0.7 in SrTiO₃). No shift of a surface species from a free molecule was checked against measurements, and such a one also has the error of the face's vacuum level. The lines are for this coverage, and include the field of the species in the other cells. In three PBEsol tests outside metals, a quarter of the coverage moved a line by 0.14 to 0.37 eV, or 14 to 27% of the species' change to the vacuum level. A line also depends on its structure: bonds 0.02 Å shorter moved one molecule's Hf 4f by 0.22 eV.", "not_calculated": "The lines of 1 further sort of atom in or beside the species.", "substrate": {"about": "Its own lines are of a hole on one atom near the clean slab's middle, which is only 5 Å under its outermost atoms, moved by their initial-state shifts to the mean of that element's atoms there.", "doubt": "This polar slab has a field of its own, which tilted the inner levels by about 0.14 eV a bilayer in a PBEsol test of one ending. That lowers the top's lines against the substrate's own by roughly 0.2 eV, which isn't taken out, and can be most of a shift.", "binding_energy_eV": {"Zn 2p3/2": {"r²SCAN": 1024.07, "HSE06": 1024.06, "PBEsol": 1024.09}, "O 1s": {"r²SCAN": 533.28, "HSE06": 533.11, "PBEsol": 533.52}}, "standard_deviation_of_those_atoms'_levels_in_r²SCAN_eV": {"Zn": 0.13, "O": 0.07}, "electronic_permittivity_in_the_slab's_middle_in_r²SCAN": 4.7, "change_of_the_vacuum_level_from_the_clean_face's_in_r²SCAN_eV": 1.4}, "lines": [{"line": "Ga 2p3/2", "atom": "Ga1", "which_is": "Ga in C4H12GaN2, bonded to 2 N, and to 2 O of the surface", "atoms_like_it_with_itself": 1, "bond_lengths_ang": {"N": [1.85, 2.0], "surface O": [1.78, 1.94]}, "height_over_the_clean_face's_outermost_heavy_atom_ang": 1.4, "binding_energy_eV": {"r²SCAN": 1119.63, "HSE06": 1119.64, "PBEsol": 1119.58}, "shifts": [{"from": "free Ga(NMe2)3's Ga bonded to 3 N", "eV": {"r²SCAN": -2.99, "HSE06": -3.06, "PBEsol": -2.9}, "initial-state_part_in_r²SCAN_eV": -2.2, "final-state_part_in_r²SCAN_eV": -0.79}], "in_r²SCAN": {"bader_charge_without_and_with_the_hole_e": [1.76, 2.11], "species'_gain_of_bader_electrons_with_the_hole": 0.33, "correction_for_the_hole's_images_already_included_eV": 3.37}}, {"line": "N 1s", "atom": "N2", "which_is": "N in C4H12GaN2, bonded to 2 C and Ga, and to Zn of the surface", "atoms_like_it_with_itself": 1, "bond_lengths_ang": {"C": [1.46, 1.47], "Ga": [2.0], "surface Zn": [2.03]}, "height_over_the_clean_face's_outermost_heavy_atom_ang": 0.9, "binding_energy_eV": {"r²SCAN": 401.66, "HSE06": 401.68, "PBEsol": 401.89}, "shifts": [{"from": "free Ga(NMe2)3's N bonded to 2 C and Ga", "eV": {"r²SCAN": -1.88, "HSE06": -1.89, "PBEsol": -1.82}, "initial-state_part_in_r²SCAN_eV": -0.65, "final-state_part_in_r²SCAN_eV": -1.23}], "in_r²SCAN": {"bader_charge_without_and_with_the_hole_e": [-1.23, -1.19], "species'_gain_of_bader_electrons_with_the_hole": 0.27, "correction_for_the_hole's_images_already_included_eV": 3.27}}, {"line": "C 1s", "atom": "C3", "which_is": "C in C4H12GaN2, bonded to 3 H and N", "atoms_like_it_with_itself": 2, "bond_lengths_ang": {"H": [1.09, 1.1, 1.11], "N": [1.44]}, "height_over_the_clean_face's_outermost_heavy_atom_ang": 4.0, "binding_energy_eV": {"r²SCAN": 288.48, "HSE06": 288.47, "PBEsol": 288.54}, "shifts": [{"from": "free Ga(NMe2)3's C bonded to 3 H and N", "eV": {"r²SCAN": -2.57, "HSE06": -2.59, "PBEsol": -2.49}, "initial-state_part_in_r²SCAN_eV": -1.77, "final-state_part_in_r²SCAN_eV": -0.8}], "in_r²SCAN": {"bader_charge_without_and_with_the_hole_e": [0.38, -0.73], "species'_gain_of_bader_electrons_with_the_hole": 0.15, "range_of_the_like_atoms'_initial-state_shifts_from_this_one_eV": [0.0, 0.24], "correction_for_the_hole's_images_already_included_eV": 3.77}}, {"line": "C 1s", "atom": "C4", "which_is": "C in C4H12GaN2, bonded to 3 H and N", "atoms_like_it_with_itself": 2, "bond_lengths_ang": {"H": [1.09, 1.1, 1.1], "N": [1.47]}, "height_over_the_clean_face's_outermost_heavy_atom_ang": 1.4, "binding_energy_eV": {"r²SCAN": 288.78, "HSE06": 288.81, "PBEsol": 288.77}, "shifts": [{"from": "free Ga(NMe2)3's C bonded to 3 H and N", "eV": {"r²SCAN": -2.26, "HSE06": -2.25, "PBEsol": -2.26}, "initial-state_part_in_r²SCAN_eV": -0.95, "final-state_part_in_r²SCAN_eV": -1.31}], "in_r²SCAN": {"bader_charge_without_and_with_the_hole_e": [-0.8], "species'_gain_of_bader_electrons_with_the_hole": 0.16, "range_of_the_like_atoms'_initial-state_shifts_from_this_one_eV": [0.0, 0.08], "correction_for_the_hole's_images_already_included_eV": 3.32}}, {"line": "N 1s", "atom": "N5", "which_is": "N in C4H12GaN2, bonded to 2 C and Ga", "atoms_like_it_with_itself": 1, "bond_lengths_ang": {"C": [1.44, 1.44], "Ga": [1.85]}, "height_over_the_clean_face's_outermost_heavy_atom_ang": 3.3, "binding_energy_eV": {"r²SCAN": 400.72, "HSE06": 400.73, "PBEsol": 400.98}, "shifts": [{"from": "free Ga(NMe2)3's N bonded to 2 C and Ga", "eV": {"r²SCAN": -2.82, "HSE06": -2.84, "PBEsol": -2.73}, "initial-state_part_in_r²SCAN_eV": -1.99, "final-state_part_in_r²SCAN_eV": -0.83}], "in_r²SCAN": {"bader_charge_without_and_with_the_hole_e": [-1.3, -1.2], "species'_gain_of_bader_electrons_with_the_hole": 0.21, "correction_for_the_hole's_images_already_included_eV": 3.65}}, {"line": "O 1s", "atom": "O6", "which_is": "surface O bonded to H and Zn, and to Ga of the species", "atoms_like_it_with_itself": 1, "bond_lengths_ang": {"H": [0.96], "Zn": [1.99], "species Ga": [1.94]}, "height_over_the_clean_face's_outermost_heavy_atom_ang": 0.6, "binding_energy_eV": {"r²SCAN": 535.05, "HSE06": 534.99, "PBEsol": 535.1}, "shifts": [{"from": "the substrate's own line", "eV": {"r²SCAN": 1.77, "HSE06": 1.88, "PBEsol": 1.58}, "initial-state_part_in_r²SCAN_eV": 0.57, "final-state_part_in_r²SCAN_eV": 1.2}], "in_r²SCAN": {"bader_charge_without_and_with_the_hole_e": [-1.28, -0.82], "correction_for_the_hole's_images_already_included_eV": 3.24}}, {"line": "Zn 2p3/2", "atom": "Zn7", "which_is": "surface Zn bonded to 3 O, and to N of the species", "atoms_like_it_with_itself": 1, "bond_lengths_ang": {"O": [1.96, 2.02, 2.04], "species N": [2.03]}, "height_over_the_clean_face's_outermost_heavy_atom_ang": -1.1, "doubt": "Its energy was slow to settle, probably as electrons drifted into a level that the hole pulls down. So every functional's value may include some or all of that transfer, and a measured line may be split, or lie higher. ", "binding_energy_eV": {"r²SCAN": 1024.31, "PBEsol": 1024.27}, "shifts": [{"from": "the substrate's own line", "eV": {"r²SCAN": 0.24, "PBEsol": 0.19}, "initial-state_part_in_r²SCAN_eV": 0.2, "final-state_part_in_r²SCAN_eV": 0.04}], "in_r²SCAN": {"bader_charge_without_and_with_the_hole_e": [1.24, 1.81], "correction_for_the_hole's_images_already_included_eV": 3.1}}, {"line": "O 1s", "atom": "O8", "which_is": "surface O bonded to Zn, and to Ga of the species", "atoms_like_it_with_itself": 1, "bond_lengths_ang": {"Zn": [1.89], "species Ga": [1.78]}, "hydrogen_bonds": ["accepted from O, 1.89 Å from the H"], "height_over_the_clean_face's_outermost_heavy_atom_ang": 0.6, "binding_energy_eV": {"r²SCAN": 531.99, "HSE06": 531.84, "PBEsol": 532.27}, "shifts": [{"from": "the substrate's own line", "eV": {"r²SCAN": -1.29, "HSE06": -1.28, "PBEsol": -1.26}, "initial-state_part_in_r²SCAN_eV": -1.53, "final-state_part_in_r²SCAN_eV": 0.24}], "in_r²SCAN": {"bader_charge_without_and_with_the_hole_e": [-1.28, -0.77], "correction_for_the_hole's_images_already_included_eV": 3.21}}, {"line": "O 1s", "atom": "O9", "which_is": "surface O bonded to H and 2 Zn", "atoms_like_it_with_itself": 1, "bond_lengths_ang": {"H": [0.98], "Zn": [2.02, 2.02]}, "hydrogen_bonds": ["donated to O, 1.89 Å from the H"], "height_over_the_clean_face's_outermost_heavy_atom_ang": 0.1, "doubt": "Its energy was slow to settle, probably as electrons drifted into a level that the hole pulls down. So every functional's value may include some or all of that transfer, and a measured line may be split, or lie higher. ", "binding_energy_eV": {"r²SCAN": 533.51, "HSE06": 533.42, "PBEsol": 533.63}, "shifts": [{"from": "the substrate's own line", "eV": {"r²SCAN": 0.23, "HSE06": 0.31, "PBEsol": 0.11}, "initial-state_part_in_r²SCAN_eV": -0.58, "final-state_part_in_r²SCAN_eV": 0.81}], "in_r²SCAN": {"bader_charge_without_and_with_the_hole_e": [-1.3, -0.82], "correction_for_the_hole's_images_already_included_eV": 3.16}}], "agreement_of_the_functionals": {"shifts_whose_sign_they_agree_on": 9, "shifts_whose_sign_they_disagree_on": 0, "their_mean_span": "0.12 eV, or 7% of the shifts' mean size"}, "clean_face's_top_atoms'_binding_energies_in_r²SCAN_eV": ["O bonded to H and 3 Zn, 0.0 Å deep: 534.63", "Zn bonded to 5 O, 1.1 Å deep: 1024.53", "O bonded to 4 Zn, 1.7 Å deep: 533.29", "O bonded to 4 Zn, 2.1 Å deep: 533.06"], "structure": {"about": "In Å, with z along the outward normal. The atoms with lines are numbered, and the rest of the species and the slab's nearest atoms follow.", "cell_ang": [[11.174, 0.0, 0.0], [-5.587, 9.677, 0.0], [0.0, 0.0, 26.0]], "atoms": ["Ga1 0.00 0.00 0.00", "N2 1.89 -0.37 -0.53", "C3 -0.81 0.94 2.56", "C4 2.73 0.69 0.03", "N5 -0.21 -0.15 1.84", "O6 -0.77 -1.60 -0.79", "Zn7 1.91 -0.29 -2.56", "O8 -0.48 1.51 -0.81", "O9 6.22 -5.65 -1.28", "C 2.35 -1.66 0.00", "H 3.78 0.57 -0.27", "H 2.69 0.68 1.13", "H 2.37 1.67 -0.30", "H 2.33 -1.67 1.09", "H 1.70 -2.47 -0.36", "H 3.38 -1.88 -0.32", "C -0.42 -1.42 2.48", "H 0.02 -2.23 1.91", "H -1.49 -1.66 2.62", "H 0.03 -1.44 3.49", "H -0.68 1.88 2.02", "H -0.36 1.06 3.56", "H -1.90 0.80 2.72", "H -1.52 -1.91 -0.28", "H 5.84 -6.42 -0.80", "Zn -0.90 1.32 -2.65", "O 0.12 -0.28 -3.35", "Zn -0.91 -1.82 -2.76", "O 2.83 1.42 -3.12", "Zn 7.35 -6.63 -2.65", "Zn 4.84 -5.30 -2.71", "O 2.85 -2.01 -3.13", "H 6.28 1.33 -0.47", "O 5.62 -6.89 -3.57", "Zn 1.85 -3.69 -2.73", "H 0.78 -4.97 -0.49", "Zn 4.76 1.36 -2.76", "Zn 4.78 -1.99 -2.77", "Zn 7.37 -3.40 -2.68", "O 6.34 1.33 -1.43", "H 6.29 -2.15 -0.49", "O 0.85 -5.05 -1.45", "O 8.46 -5.00 -3.14", "O 5.58 -3.64 -3.45", "Zn 2.83 1.34 -5.15", "Zn 2.84 -1.92 -5.17", "O -2.79 -1.81 -3.28"]}, "run_times": ["the ground state of a slab in VASP, in PBEsol and then r²SCAN and then HSE06, with its answer to a field (132 atoms): 2,661 s on 16 vCPUs (AMD EPYC).", "a core hole of a slab in VASP, in PBEsol and then r²SCAN and then HSE06, 9 runs (132 atoms): 1,516 to 4,066 s each on 16 vCPUs (AMD EPYC, Intel Xeon)."]}